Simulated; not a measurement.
{"formula": "CsLiSnS2", "space_group": "C2/m", "property": "band gap", "method": {"name": "HSE06, without phonons or spin–orbit coupling, but for the values that name the coupling", "program": "dft", "known_error": "In our tests on 150 semiconductors to which it gave 1 to 4 eV, HSE06 missed the measured gap by 0.3 eV on average, and was up to about 1 eV too narrow in ionic ones."}, "notes": ["HSE06's band edges were sought on its k-mesh, at points where the ground state's bands lie at or near their edges, and where its own levels pointed to a narrower gap. So a place that symmetry doesn't fix is usually taken from those bands, and is only rough.", "The change that spin–orbit coupling makes to the gap is from HSE06 made self-consistent with it.", "Coordinates of k are in the reciprocal axes of the conventional cell."], "caution": "The crystal's structure or ground state is in some doubt; see the notes after the results.", "structure": {"cell": {"a": 14.995, "b": 3.979, "c": 10.09, "beta": 112.19}, "sites": [["Cs", "4i", 0.1145, 0, 0.2223], ["Li", "4i", 0.2032, 0, 0.9045], ["Sn", "4i", 0.4324, 0, 0.3327], ["S", "4i", 0.1719, 0, 0.6438], ["S", "4i", 0.3736, 0, 1.0593]], "relaxed_in": "r²SCAN+rVV10", "starting_structure": "a calculated one from the Alexandria database"}, "values": {"band_gap_eV": 2.06, "gap_type": "indirect", "valence_top_at": "near k = (0, 0.1, 0)", "conduction_bottom_at": "zone-boundary point k = (1, 0, 0)", "least_direct_gap_eV": 2.3, "least_direct_gap_at": "near k = (0.83, 0, −0.08)", "band_gap_with_spin_orbit_eV": 2.05, "least_direct_gap_with_spin_orbit_eV": 2.28}, "ground_state": {"method": "r²SCAN+rVV10", "program": "dft", "energy_above_hull_meV_per_atom": 17, "band_gap_eV": 1.7, "band_gap_with_spin_orbit_eV": 1.69, "magnetic_order": "none"}, "notes_on_the_results": {"notes": ["The remaining notes are on the crystal's structure and ground state.", "The crystal's relaxation moved far from the starting structure.", "The crystal's strongest bonds, judged by their lengths, formed layers before its relaxation, and now form a three-dimensional network."]}, "run_times": {"this_property": ["HSE06 single point with band energies, 2 runs (10 atoms): 14 s (36 k-points, bands at 7 k-points) and 17 s (20 k-points, bands at 3 k-points) on 16 vCPUs (Intel Xeon).", "HSE06+SOC single point with band energies (10 atoms, 20 k-points, bands at 3 k-points): 1.9 min on 16 vCPUs (Intel Xeon).", "Together these used 38 vCPU-minutes."]}}